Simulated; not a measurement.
{"film": "amorphous InGaZnO₄ of low density (5.53 g/cm³)", "defect": "one added H", "method": "Plane-wave PAW DFT in VASP 6.6.1, with the potentials In_d, Ga_d_GW, Zn, O and H, at 450 eV, in a periodic amorphous cell of about 72 metal atoms, made self-consistent at the one k-point (¼, ¼, ¼). Each run begins with a rough one in PBEsol, which in a charged cell gives a BRMIX warning, as it starts from neutral atoms. Every run is a single point at a structure that r²SCAN relaxed in our DFT code, in a cell that a learned potential had quenched. A defect's structure is a minimum from a search about one site. It needn't be the lowest there, nor its charge the stable one. The cell has one defect for about 100 O, and a uniform background cancels any charge. Its O are matched to the perfect film's by the least movement, which also names any vacant site, and a distance from the defect is from the nearest of that site and its H. r²SCAN and LAK are meta-GGAs, and HSE06 is a screened hybrid. A shift is a core electron's binding energy, as XPS sees it, less its element's mean in the perfect cell. An initial-state shift has no hole, and is that of the depth of r²SCAN's 1s level, for the metals too. A shift with the hole comes from the cost in total energy of taking an electron from one atom's O 1s, In 3d, Ga 2p or Zn 2p shell and out of the cell, while the valence electrons relax, without spin, and the atoms and the other core electrons are held. That cost less the 1s level's depth is set against its mean over eight O, or two atoms of that metal, drawn at random from the perfect cell, and the difference is added to the initial-state shift. A defect's cell is aligned with the perfect one on the levels of the half of the atoms that lie furthest from the defect. The atoms described are any hydroxyl's O, the nearest metal to any H on metal and, where electrons are trapped, the nearby metal or pair of metals whose spheres gain most s electrons in r²SCAN. Beside an H, those must also match the metals that hold the electrons in our DFT code. If that leaves no O or no metal, the most changed one is added, which is that within 4 Å whose 1s level the defect moves most, up or down. In, Ga and Zn count as bonded to O within 2.65, 2.35 and 2.5 Å, and to H within 2.45, 2.2 and 2.25, and H to O within 1.3.", "film's_making": "The film is modelled by 8 cubic, periodic and stoichiometric cells of 168 atoms, with no surface and no hydrogen of their own. A learned potential cooled each from a melt, at 10 K/ps from 1,900 to 700 K, in a swollen box that it then released, which left it less dense, with wider voids. r²SCAN relaxed the cells to zero pressure, though a cube keeps a shear stress of about 1 GPa, and aged them: it put a vacancy (neutral, and +2) or a proton at each O, or a hydride beside each metal atom, relaxed, undid that and relaxed again, and kept any form that was over 0.04 eV lower with no O–O or metal–metal bond. A wider search can still find lower ones. A sputtered or ALD film isn't made so, and its structure may differ.", "known_errors": "An initial-state shift can have the wrong sign beside a defect: in our first 450 or so defects, r²SCAN's hole added 0.4 to 1.0 eV at a hydroxyl, and took 0.3 to 1.0 eV from a metal with trapped electrons, 0.2 ± 0.1 from a hydride's metal and 0.1 ± 0.2 from an O beside a vacancy. Beside a charged defect that was alone, with no free carriers, the shifts would be roughly 0.2 eV higher for each positive charge and lower for each negative one, which can be 100% of them, and that isn't added. The few drawn atoms leave the zero of the shifts with a hole unsure by about 0.04 eV, or 8% of a shift of 0.5 eV. In five defects' cells, a cutoff of 600 eV or four k-points moved r²SCAN's shifts by at most 0.01 eV, or 2% of their mean size. Between gases, such shifts were within about 5% of those of PySCF with all electrons, though each metal had only two or three gases. No larger cell was tried, and no second code has repeated a film.", "lab_check": "Against hydroxyls' measured O 1s shifts in eight crystalline hydroxides and oxyhydroxides, r²SCAN's were 14% (0.16 eV) off on average, mostly too small, which passes our bar of 25%. LAK's and HSE06's were 12% off. In amorphous InGaZnO₄, ZnGa₂O₄ and ZnAl₂O₄, seven separations of O 1s from a metal's line, less the same in that metal's own oxide, were 92% (0.23 eV) off in r²SCAN, which misses that bar, though the sources themselves scatter by 0.1 to 0.3 eV. The shifts of metal–metal bonds in GaSe and InSe had the right sign and were 33% too small, but are too few for a test. No shift at a vacancy or a hydride was checked.", "series": "XPS shifts: added H atoms in amorphous InGaZnO₄ of low density (5.53 g/cm³)", "cell": {"name": "cell 6, site 156", "atoms_with_no_defect": "In24 Ga24 Zn24 O96", "side_Å": 13.27, "film's_density_g/cm³": 5.53}, "charge": "+1", "hydrogen_is": "a hydroxyl", "atoms_within_4_Å_of_the_defect_or_described_below,_by_their_numbers_in_this_cell,_xyz_in_Å": "H 168: 0.00 0.00 0.00; O 156: 0.60 0.46 0.60; O 133: -0.77 -1.92 0.84; Zn 61: 2.23 -0.78 0.47; In 23: 0.83 2.50 -0.07; O 73: 1.84 -1.26 -1.47; In 22: -0.55 -0.77 2.55; O 95: -0.77 -0.05 -2.64; Ga 47: -2.18 -1.91 -0.33; O 131: -1.24 2.63 0.39; O 94: 1.58 -1.54 2.21; O 163: -3.16 -0.45 -0.90; In 3: 0.17 -1.92 -2.76; O 113: 2.85 1.83 -0.55; O 107: -2.48 0.04 2.44; Zn 67: 0.76 -3.25 1.38; O 135: -1.36 -2.88 -1.71; Ga 25: -2.62 0.21 -2.56; In 5: -2.56 1.96 1.79; Zn 53: 3.05 0.46 -2.03; O 85: 0.16 3.22 -1.98; O 101: 1.57 2.90 1.90; Zn 58: -1.76 3.19 -1.33; In 10: 0.00 1.73 -3.47", "about_this_form": ["The film doesn't go back once this defect is undone, so its changes include a lasting rearrangement."], "atoms": [{"line": "O 1s of atom 156", "is": "a hydroxyl's O", "neighbours_(and_how_many_O_each_metal_has)": "Zn at 2.05 Å (4 O), In at 2.16 Å (6 O), In at 2.57 Å (6 O); H at 0.968 Å", "from_the_defect_Å": 0.97, "in_the_perfect_film": "Zn at 1.98 Å (4 O), In at 2.15 Å (6 O), In at 2.40 Å (6 O), In at 2.40 Å (5 O)", "moved_from_there_Å": 0.94, "initial-state_shift_in_r²SCAN_eV": 0.54, "of_which_the_change_from_the_perfect_film_eV": 0.79, "shift_with_the_hole_eV": {"r²SCAN": 1.05, "LAK": 1.22, "HSE06": 1.07}}, {"line": "Zn 2p of atom 58", "is": "the most changed metal within 4 Å", "neighbours": "O at 1.88, 1.88, 1.95 and 2.03 Å; nearest metal In at 2.96 Å", "from_the_defect_Å": 3.88, "in_the_perfect_film": "O at 1.89, 1.91, 1.94 and 1.99 Å; nearest metal In at 2.92 Å", "moved_from_there_Å": 0.14, "initial-state_shift_in_r²SCAN_eV": -0.21, "of_which_the_change_from_the_perfect_film_eV": -0.15, "shift_with_the_hole_eV": {"r²SCAN": -0.25, "LAK": -0.29, "HSE06": -0.26}}], "other_atoms_within_4_Å": {"columns": "the atom (and its neighbours), its distance from the defect in Å, its initial-state shift in r²SCAN, and the change in that from the perfect film, in eV", "rows": ["O 133 (InGaZn, was InGaZn2) 2.24 -0.29 -0.22", "Zn 61 (4 O) 2.40 0.44 -0.09", "In 23 (6 O) 2.64 0.07 -0.06", "O 73 (InGaZn2) 2.67 0.22 -0.35", "In 22 (6 O) 2.72 -0.23 0.14", "O 95 (In2Ga) 2.75 0.28 0.01", "Ga 47 (4 O) 2.92 0.18 -0.07", "O 131 (In2Zn) 2.93 -0.34 -0.12", "O 94 (InGaZn2) 3.12 0.03 0.02", "O 163 (InGa2) 3.32 0.81 0.06", "In 3 (5 O) 3.37 0.10 -0.04", "O 113 (In2Zn2) 3.43 0.34 -0.03", "O 107 (In2Zn) 3.48 -0.23 0.23", "Zn 67 (5 O) 3.61 -0.19 -0.03", "O 135 (In2Ga) 3.62 0.08 -0.01", "Ga 25 (4 O) 3.67 0.22 0.01", "In 5 (4 O, was 5 O) 3.69 0.18 0.10", "Zn 53 (4 O, was 5 O) 3.69 0.00 0.11", "O 85 (In3Zn) 3.78 0.25 0.00", "O 101 (In3Zn) 3.81 0.41 0.17", "In 10 (5 O, was 4 O) 3.88 0.18 0.02"]}, "initial-state_shifts_in_r²SCAN_of_the_cell's_95_O_other_than_a_hydroxyl's": {"mean_change_from_the_perfect_film_of_the_11_within_4_Å_eV": -0.02, "greatest_eV": {"here": 0.87, "at_the_same_sites_in_the_perfect_film": 0.86}, "number_over_+0.8_eV": {"here": 3, "at_the_same_sites_in_the_perfect_film": 1}}, "rough_addition_to_the_shifts_beside_the_defect_if_it_were_alone,_with_no_background_or_free_carriers,_as_a_point_charge_in_the_film's_calculated_static_permittivity_eV": 0.23, "mean_seconds_for_one_hole_on_16_vCPUs,_with_the_last_two_starting_from_r²SCAN's_orbitals": {"the start in PBEsol": 284, "r²SCAN": 564, "LAK": 494, "HSE06": 2936}, "run_times": ["r²SCAN ground state, with core levels and field gradients, in VASP, 2 runs (168 to 169 atoms): 717 to 847 s each on 16 vCPUs (AMD EPYC, Intel Xeon).", "single points with a core hole in r²SCAN, then LAK, then HSE06, in VASP, 2 runs (169 atoms): 3,960 to 4,595 s each on 16 vCPUs (AMD EPYC).", "LAK ground state, with core levels and field gradients, in VASP (169 atoms): 639 s on 16 vCPUs (Intel Xeon).", "HSE06 ground state, with core levels and field gradients, in VASP (169 atoms): 3,149 s on 16 vCPUs (Intel Xeon)."]}